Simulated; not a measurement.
{"formula": "Rh(SO4)F", "space_group": "P-1", "property": "Seebeck coefficient against doping and temperature", "of": {"carriers": "electrons"}, "method": {"name": "Boltzmann equation at a constant relaxation time, on HSE06's bands with spin–orbit coupling, as our own script fitted them to its levels and r²SCAN's", "program": "The DFT code and BoltzTraP2 26.3.1", "known_error": "In our only tests with gaps over 1 eV in r²SCAN, on three oxides and TiCoSb, whose gaps reach 2.2 eV, it fell short of all 14 measured coefficients, typically by a third."}, "notes": ["BoltzTraP2 interpolated the bands from 410 k-points that symmetry leaves distinct, and misses further points near the edges by about 2 meV.", "Each mass is that of one parabolic band with as many electrons and the same conductivity or Seebeck coefficient.", "While one sign of carrier conducts, the coefficient depends on how the relaxation time changes with energy, and not on its length. The second set of values has scattering in proportion to the density of states, which in doped crystals missed measurements by more, nearly always falling short, and sometimes had the wrong sign.", "Doping only moves the Fermi level in the static crystal's bands, which is crude at 10²¹ per cm³. Phonon drag and polarons are left out, and whether the crystal can be so doped or so heated isn't calculated.", "The remaining notes are on the crystal's structure and ground state.", "In our tests on compounds of Rh, Ir, Pd, Pt or Au with oxygen or a halogen, the gap in r²SCAN was typically 30 to 50% narrower than HSE06's, which may itself be too wide."], "caution": "Some of these results are doubtful; see the notes after them.", "values": {"net_doping_per_cm3": [1e+18, 1e+19, 1e+20, 1e+21], "seebeck_coefficient_microvolt_per_K": {"300 K": [-715, -517, -322, -143], "600 K": [-790, -592, -394, -198], "900 K": [-823, -624, -426, -228]}, "seebeck_coefficient_with_scattering_by_density_of_states_microvolt_per_K": {"300 K": [-657, -460, -268, -124], "600 K": [-769, -571, -374, -190], "900 K": [-811, -613, -415, -220]}, "seebeck_coefficient_by_axis_microvolt_per_K": {"best conducting": {"300 K": [-722, -524, -329, -149], "600 K": [-792, -593, -395, -197], "900 K": [-818, -619, -421, -221]}, "second": {"300 K": [-661, -463, -266, -84], "600 K": [-777, -579, -384, -219], "900 K": [-884, -685, -489, -306]}, "third": {"300 K": [-695, -497, -299, -107], "600 K": [-768, -570, -372, -171], "900 K": [-805, -606, -408, -212]}}, "conductivity_over_relaxation_time_1e18_per_ohm_m_s": {"300 K": [0.012, 0.12, 1.2, 11], "600 K": [0.011, 0.11, 1.1, 11], "900 K": [0.011, 0.11, 1.1, 10]}, "conductivity_over_relaxation_time_by_axis_1e18_per_ohm_m_s": {"best conducting": {"300 K": [0.031, 0.31, 3.1, 31], "600 K": [0.03, 0.3, 3.0, 30], "900 K": [0.029, 0.28, 2.8, 28]}, "second": {"300 K": [0.0036, 0.036, 0.35, 2.4], "600 K": [0.0024, 0.024, 0.23, 2.1], "900 K": [0.0026, 0.025, 0.26, 2.6]}, "third": {"300 K": [0.0011, 0.011, 0.11, 0.95], "600 K": [0.00088, 0.0088, 0.087, 0.76], "900 K": [0.00076, 0.0076, 0.075, 0.68]}}, "fermi_level_above_the_conduction_band_bottom_eV": {"300 K": [-0.15, -0.09, -0.03, 0.06], "600 K": [-0.35, -0.23, -0.11, 0.02], "900 K": [-0.57, -0.39, -0.21, -0.02]}, "conductivity_mass_in_electron_masses": {"300 K": [2.4, 2.4, 2.4, 2.5], "600 K": [2.5, 2.5, 2.5, 2.6], "900 K": [2.7, 2.7, 2.7, 2.7]}, "seebeck_mass_in_electron_masses": {"300 K": [5.6, 5.6, 5.6, 5.7], "600 K": [5.0, 5.0, 5.0, 4.7], "900 K": [4.3, 4.3, 4.2, 4.0]}, "highest_power_factor_over_relaxation_time_1e10_W_per_m_K2_s": {"300 K": 23, "600 K": 43, "900 K": 54}, "doping_at_that_power_factor_per_cm3": {"300 K": 1e+21, "600 K": 1e+21, "900 K": 1e+21}, "seebeck_coefficient_at_that_power_factor_microvolt_per_K": {"300 K": -146, "600 K": -198, "900 K": -228}, "gap_of_these_bands_eV": 3.23}, "structure": {"cell": {"a": 5.039, "b": 5.185, "c": 7.211, "alpha": 68.28, "beta": 69.28, "gamma": 84.33}, "sites": [["Rh", "1a", 0, 0, 0], ["Rh", "1f", 0.5, 0, 0.5], ["S", "2i", 0.0646, 0.3628, 0.2646], ["O", "2i", 0.164, 0.6575, 0.1651], ["O", "2i", 0.1729, 0.2364, 0.4436], ["O", "2i", 0.1791, 0.2238, 0.1077], ["O", "2i", 0.2506, 0.6486, 0.65], ["F", "2i", 0.3774, 0.0716, 0.7692]], "relaxed_in": "r²SCAN", "starting_structure": "a calculated one from the Open Quantum Materials Database"}, "ground_state": {"method": "r²SCAN", "program": "dft", "energy_above_hull_meV_per_atom": 0, "magnetic_order": "none"}, "notes_on_the_results": {"notes": ["The bands are r²SCAN's, corrected by a fit to HSE06's own levels at 49 k-points. Near the edges the fit misses a point that is left out of it by about 8 meV, on average.", "The bands have a gap of 3.23 eV, against a gap of 1.59 eV in r²SCAN with spin–orbit coupling.", "Within 0.3 eV of their bottom, the conduction bands have minima at the zone-boundary point k = (0.5, 0, 0.5) (one valley), at the zone-boundary point k = (0, 0.5, 0.5) (one valley, 0.21 eV higher) and at the zone-boundary point k = (0.5, 0.5, 0.5) (one valley, 0.24 eV higher). Here k is in the reciprocal axes of the conventional cell. Valleys with a barrier of under 15 meV between them count as one.", "The values without an axis are for grains of all orientations side by side. In so low a symmetry the axes are the conductivity's principal ones, which are found anew at each doping and temperature. It can conduct under 5% as well along the third as it does at best, so the coefficient there is of little use.", "The highest power factor is sought among the dopings of 10¹⁷ to 10²¹ per cm³ that give the coefficient the carriers' own sign, and leave the Fermi level within 0.5 eV of the gap. At 600 and 900 K it is still rising at one of those limits."]}, "run_times": {"this_property": ["r²SCAN+SOC single point with band energies, 7 runs (14 atoms, 72 k-points): from 16 s (bands at 19 k-points) to 26 s (bands at 71 k-points) on 16 vCPUs (AMD EPYC), summing to 2.5 min.", "Gaussian-process model of a hybrid's correction to the bands, 3 runs: 2 s each on 4 vCPUs (AMD EPYC), summing to 6 s.", "HSE06+SOC single point with band energies, 2 runs (14 atoms, 36 k-points, light settings): 80 s (bands at 12 k-points) and 91 s (bands at 18 k-points) on 16 vCPUs (AMD EPYC).", "BoltzTraP2, band interpolation and Boltzmann transport (14 atoms, 10 bands, 410 irreducible k-points): 6 s on 4 vCPUs (AMD EPYC).", "BoltzTraP2, band interpolation and search for valleys (14 atoms, 10 bands, 410 irreducible k-points): 3 s on 4 vCPUs (AMD EPYC).", "Together these used 87 vCPU-minutes."]}}